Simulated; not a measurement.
{"formula": "Tl2CN2", "space_group": "P-1", "property": "one free layer's structure and bands, and the energy to peel it off the crystal", "method": {"name": "r²SCAN+rVV10, with HSE06 for the gap that is marked so", "program": "dft", "known_error": "In our tests its exfoliation energies lay within the wide scatter of measurements for three crystals and 35% under the one measurement for a fourth, the gaps of 11 monolayers were on average a fifth narrower than tunnelling spectra give on a substrate (which itself narrows them), and the ionisation energies of three dichalcogenides were within 0.15 eV of the usual values on a substrate, so that with the narrow gaps their affinities came out 0.4 to 0.6 eV too large, while wide-gap BN's ionisation energy was 1.5 eV too small. Those tests were all without HSE06."}, "notes": ["Here k is in the reciprocal vectors of the layer's cell.", "The layer's other figures leave out spin–orbit coupling.", "The layer was relaxed with about 14 Å of vacuum between its images, keeping its symmetry, and wasn't tested for distortions or unstable vibrations. Its cell is converged to about 0.3% by its stress, with any steps made between relaxations in fixed cells.", "The space group and the ground state are the bulk crystal's, as are the sizes of the errors in the later notes, though their warnings about the method hold for the layer too.", "The remaining notes are on the crystal's structure and ground state.", "The gap in r²SCAN+rVV10 is typically 20 to 30% too narrow, by our tests."], "caution": "Some of these results are doubtful; see the notes after them.", "values": {"exfoliation_energy_meV_per_Å2": 21.7, "exfoliation_energy_meV_per_atom": 77, "layer_band_gap_eV": 2.29, "layer_gap_is_direct": true, "layer_valence_top_at": "k = (0.5, −0.5)", "layer_conduction_bottom_at": "k = (0.5, −0.5)", "layer_band_gap_hse06_eV": 2.75, "layer_band_gap_with_spin_orbit_eV": 2.23, "layer_ionisation_energy_eV": 4.79, "layer_electron_affinity_eV": 2.5, "layer_magnetic_order": "none", "layer_thickness_between_outermost_nuclei_Å": 3.85, "layer_strain_when_freed_percent": {"least": -3.7, "greatest": 2.4}, "layer_spacing_in_the_crystal_Å": 5.52, "shortest_contact_between_layers_Å": 3.41}, "structure": {"free_layer": {"layer_group_in_its_standard_setting": "p-1", "cell": {"a": 5.178, "b": 10.189, "gamma": 95.12}, "columns": ["element", "x", "y", "height_Å"], "atoms": [["Tl", 0.9656, 0.2641, -1.924], ["Tl", 0.5095, 0.5975, -1.628], ["Tl", 0.0657, 0.8929, -1.595], ["Tl", 0.9344, 0.1071, 1.595], ["Tl", 0.4905, 0.4025, 1.628], ["Tl", 0.0344, 0.7359, 1.924], ["C", 0.4379, 0.1639, -0.273], ["C", 0.0, 0.5, 0.0], ["C", 0.5622, 0.8361, 0.273], ["N", 0.2211, 0.1104, -0.515], ["N", 0.1874, 0.4413, -0.334], ["N", 0.3515, 0.7765, -0.007], ["N", 0.6484, 0.2234, 0.007], ["N", 0.8126, 0.5587, 0.334], ["N", 0.7789, 0.8896, 0.515]], "relaxed_in": "r²SCAN+rVV10"}, "bulk_crystal": {"cell": {"a": 5.347, "b": 6.521, "c": 9.578, "alpha": 98.48, "beta": 98.69, "gamma": 113.68}, "sites": [["Tl", "2i", 0.0819, 0.9394, 0.3201], ["Tl", "2i", 0.3179, 0.6794, 0.9528], ["Tl", "2i", 0.3837, 0.5676, 0.3148], ["C", "1a", 0, 0, 0], ["C", "2i", 0.2683, 0.7361, 0.6399], ["N", "2i", 0.0992, 0.761, 0.7062], ["N", "2i", 0.2156, 0.0085, 0.0734], ["N", "2i", 0.448, 0.7116, 0.5815]], "relaxed_in": "r²SCAN+rVV10", "starting_structure": "a calculated one from the Materials Project"}}, "ground_state": {"method": "r²SCAN+rVV10", "program": "dft", "energy_above_hull_meV_per_atom": 83, "magnetic_order": "none"}, "notes_on_the_results": {"notes": ["Where the edges lie is less sure than the gap, since other valleys may come close.", "In HSE06, by the DFT code, at the same positions and without spin–orbit coupling, the layer's gap is 2.75 eV, direct or nearly so. The crystal's gap in HSE06 is 2.11 eV.", "In the DFT code's r²SCAN+rVV10, the layer's gap is 2.23 eV with spin–orbit coupling and 2.29 eV without.", "The shortest contact between the crystal's layers is Tl–Tl, which may be partly a chemical bond, unlike those in the van der Waals crystals of our tests."]}, "run_times": {"this_property": ["r²SCAN+rVV10 single point, 15 runs (15 atoms): from 6 s to 12 s (both of those: 75 k-points) on 16 vCPUs (AMD EPYC), summing to 2.0 min.", "r²SCAN+rVV10 single point (15 atoms, 8 k-points, cell with vacuum): 13 s on 4 vCPUs (AMD EPYC).", "r²SCAN+rVV10 relaxation in a fixed cell, 6 runs (15 atoms, 15 k-points, cell with vacuum): from 12 s (7 steps) to 21 s (8 steps) on 16 vCPUs (AMD EPYC), summing to 90 s.", "r²SCAN+rVV10 single point with band energies, 4 runs (15 atoms, cell with vacuum): from 8 s (12 k-points, bands at 16 k-points) to 23 s (15 k-points, bands at 54 k-points) on 16 vCPUs (AMD EPYC), summing to 57 s.", "HSE06 single point with band energies (15 atoms, 6 k-points, bands at 2 k-points, cell with vacuum): 19 s on 32 vCPUs (AMD EPYC).", "HSE06 single point with band energies (15 atoms, 40 k-points, bands at 6 k-points): 39 s on 16 vCPUs (AMD EPYC).", "r²SCAN+rVV10+SOC single point with band energies (15 atoms, 8 k-points, bands at 14 k-points, cell with vacuum): 38 s on 16 vCPUs (AMD EPYC).", "Together these used 1.7 vCPU-hours."]}}